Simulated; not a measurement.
{"formula": "Ni4B3", "space_group": "Pnma", "property": "relaxed structure and ground state", "method": {"name": "r²SCAN-L", "program": "VASP 6.6.1", "in_general": "The crystal is relaxed with density functional theory in VASP, a plane-wave PAW code, using r²SCAN-L, a meta-GGA functional that takes the density's Laplacian in place of the orbitals' kinetic energy, with spin. DFT starts from a learned potential's guess (PET-MAD or PET-OMat) where that lies near the starting structure, and from the starting structure too where the guess goes far. A few collinear magnetic orders are tried wherever a moment survives, and the relaxation keeps the starting symmetry unless such an order lowers it. All this is at 0 K, for perfectly ordered crystals, without zero-point energy, spin–orbit coupling, a Hubbard U or long-range dispersion forces. VASP gives the energies, forces and stresses, and our own optimiser moves the atoms and the cell, with the stress corrected for the finite cutoff. With moments it converges badly in VASP at these settings. In our tests on 16 small magnets a tenth of its runs failed, and only four crystals had a result after four or more hours on 16 CPUs. Four elements that it doesn't take here converged in it to energies that seem too low by over 0.1 eV per atom, and a compound could do the same.", "caveats": ["In our tests this functional took one or more elements, which it isn't run on, to energies that seem too low by over 0.1 eV per atom. A compound could do the same."]}, "structure": {"cell": {"a": 11.928, "b": 2.992, "c": 6.564}, "sites": [["Ni", "4c", 0.0506, 0.25, 0.2513], ["Ni", "4c", 0.1233, 0.25, 0.6719], ["Ni", "4c", 0.2997, 0.25, 0.8838], ["Ni", "4c", 0.3512, 0.25, 0.4946], ["B", "4c", 0.025, 0.25, 0.9382], ["B", "4c", 0.2428, 0.25, 0.1865], ["B", "4c", 0.461, 0.25, 0.9788]], "relaxed_in": "r²SCAN-L", "starting_structure": "a measured one from the Crystallography Open Database", "before_relaxation": {"space_group": "Pnma", "cell": {"a": 11.954, "b": 2.982, "c": 6.568}, "sites": [["Ni", "4c", 0.0503, 0.25, 0.249], ["Ni", "4c", 0.1244, 0.25, 0.6675], ["Ni", "4c", 0.2998, 0.25, 0.8788], ["Ni", "4c", 0.3516, 0.25, 0.4912], ["B", "4c", 0.0315, 0.25, 0.9328], ["B", "4c", 0.2435, 0.25, 0.1792], ["B", "4c", 0.4644, 0.25, 0.9815]]}}, "values": {"volume_Å3_per_atom": 8.37, "density_g_per_cm3": 7.58, "formation_energy_eV_per_atom": -0.241, "band_gap_eV": 0.0, "magnetic_order": "none"}, "measured": ["Measured at an unlisted temperature: a = 11.954 Å, b = 2.982 Å and c = 6.568 Å (Acta Chemica Scandinavica, 1967; COD 1510943). The relaxed volume is 0.1% larger. In the measured cell, the relaxed fractional coordinates put every atom within 0.09 Å of its measured place. One B atom's 2 nearest B in the measured crystal lie at a mean of 1.89 Å, and in the relaxed one the same atoms lie at a mean of 1.80 Å. Either the calculation or the measurement may be at fault, since published coordinates are often much less sure than the cell."], "notes_on_the_results": {"notes": ["Relaxed Ni₄B₃: space group Pnma, 28 atoms in the primitive cell, 8.37 Å³ per atom, 7.58 g/cm³", "Neighbours: Ni1 has 7 B at 2.07 to 2.33 Å and 6 Ni (2 at 2.49, 2 at 2.54 and 2 at 2.61 Å). Ni2 has 6 B at 2.10 to 2.20 Å and 7 Ni (1 at 2.52, 2 at 2.58 and 4 at 2.61 Å). Ni3 has 4 B (1 at 2.02, 2 at 2.04 and 1 at 2.10 Å) and 8 Ni at 2.45 to 2.63 Å. Ni4 has 6 B at 2.12 to 2.40 Å and 7 Ni at 2.45 to 2.63 Å. B1 and B3 have 2 B at 1.78 to 1.80 Å (112 to 114° apart) and 7 Ni at 2.02 to 2.20 Å. B2 has 9 Ni at 2.04 to 2.40 Å.", "Formation energy: −0.241 eV per atom, from ferromagnetic fcc Ni (space group Fm-3m) and α-rhombohedral B (space group R-3m).", "Magnetism: no moments. No lower state came from starting with parallel or opposed spins.", "Band gap (r²SCAN-L): none, so it is a metal. The density of states at the Fermi level, averaged over about 0.1 eV, is 0.41 per eV per atom."]}, "run_times": {"this_calculation": ["The learned potential PET-OMat, first guess at the structure, which DFT may not use (28 atoms): 8 s on 4 vCPUs (Intel Xeon).", "VASP, r²SCAN-L single point (28 atoms, 24 k-points, spin-polarised, light settings): 15 min on 4 vCPUs (AMD EPYC).", "VASP, r²SCAN-L single point, 11 runs (28 atoms): from 5.3 min (96 k-points, light settings) to 19 min (96 k-points, spin-polarised, light settings) on 16 vCPUs (AMD EPYC), summing to 2.5 h.", "VASP, r²SCAN-L single point (56 atoms, 72 k-points, spin-polarised, light settings): 48 min on 32 vCPUs (AMD EPYC).", "The learned potential PET-OMat, finite-difference Hessian to precondition DFT's relaxation (28 atoms): 10 s on 4 vCPUs (Intel Xeon).", "VASP, r²SCAN-L relaxation (28 atoms, 96 k-points, 4 steps): 30 min on 16 vCPUs (AMD EPYC).", "VASP, r²SCAN-L single point with band energies (28 atoms, 198 k-points, bands at 128 k-points): 22 min on 32 vCPUs (AMD EPYC).", "Together these used 87 vCPU-hours."]}}